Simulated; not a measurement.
{"formula": "LaNiRhGe2", "space_group": "P4/nmm", "property": "optical response and colour of a metal", "method": {"name": "r²SCAN", "program": "dft", "known_error": "In our tests on 21 metals, its reflectance near 633 nm missed the measured one by 4 percentage points in the median, but by 19 to 28 in copper, TiN and AuAl₂, and in an earlier test by 38 in VN."}, "notes": ["The spectrum is that of independent particles, without local fields or spin–orbit coupling. The free electrons' damping isn't calculated, but taken as 0.1 eV. The transitions between bands are smeared by 0.1 eV, and their lifetimes, which would smooth peaks and dips, are left out.", "A reflectance is a flat surface's at normal incidence, and the colour is that of its mirror reflection in daylight. They and ε are means over polarisations. The film is free-standing and has that mean ε, and the sunlight is AM1.5G. The sphere is far smaller than the wavelength, and a value for a range is a mean over photon energy. The dip is the lowest clear local minimum from 390 to 750 nm, and its place is only rough.", "r²SCAN misplaces the f levels of La, so the transitions from or to them are unreliable.", "The lowest plasmon is taken as the first energy at which ε₁ rises through zero with an ε₂ under 2, or under 5 if that zero is sharp. The strongest peak of energy loss can lie far higher. Over 8 eV ε₁ often grazes zero, so the plasmon can be many eV wide, and another zero could have counted. Its energy hasn't been tested against measurement."], "values": {"unscreened_plasma_energy_of_free_electrons_eV": 3.66, "least_unscreened_plasma_energy_over_polarisations_eV": 1.96, "polarisation_of_plasmon_and_onset": "across c", "lowest_plasmon_eV": 15.35, "interband_onset_eV": null, "reflectance_percent": {"450 nm": 45, "550 nm": 53, "633 nm": 48, "650 nm": 47}, "permittivity_at_633_nm": {"ε1": 3.7, "ε2": 17}, "dip_in_reflectance": {"wavelength_nm": 660, "reflectance_percent": 47}, "interband_ε2": {"0.5 eV": 50, "0.75 eV": 54, "1 eV": 35, "1.25 eV": 26, "1.5 eV": 18, "2 eV": 18, "3 eV": 11, "5 eV": 8.7}, "colour_CIELAB": {"L*": 77, "a*": -3, "b*": 6, "C*": 7}, "sunlight_absorbed_by_an_opaque_piece_percent": 45, "daylight_through_a_10_nm_film_percent": 26, "width_of_hyperbolic_range_eV": 0.0, "absorption_of_a_small_sphere_in_water_um2_per_um3": {"400 to 700 nm": 17, "700 to 1350 nm": 6.6}, "mean_interband_ε2_from_800_to_2500_nm": 37}, "structure": {"origin_choice": 2, "cell": {"a": 4.211, "c": 9.961}, "sites": [["La", "2c", 0.25, 0.25, 0.2605], ["Ni", "2c", 0.25, 0.25, 0.6209], ["Rh", "2a", 0.75, 0.25, 0], ["Ge", "2b", 0.75, 0.25, 0.5], ["Ge", "2c", 0.25, 0.25, 0.866]], "relaxed_in": "r²SCAN", "starting_structure": "a guess, made by putting other elements into another crystal's structure, and relaxing or resizing it with learned potentials"}, "ground_state": {"method": "r²SCAN", "program": "dft", "energy_above_hull_meV_per_atom": 0, "magnetic_order": "none"}, "notes_on_the_results": {"notes": ["The free electrons' plasma energy is 3.66 eV (4.3 across c and 2.0 along c). The plasmon is given for light polarised across c, where the crystal conducts best. That polarisation's ε₁ first rises through zero at 1.53 eV, but with an ε₂ of 19 that is too damped to count as a plasmon. The lowest zero that is sharp, or has little loss, is the plasmon at 15.35 eV.", "Up to 8 eV, the mean ε₂ of the transitions between bands has local peaks of 59 at 0.6 eV and 12 at 4.1 eV. For light polarised across c, the ε₂ of the transitions between bands is already over 1 at 0.3 eV, the lowest energy that is looked at, so no onset is given. A clear window, in which it stays under 1 just above the plasmon, is looked for only where the plasmon lies under 5 eV.", "At 633 nm, depending on the polarisation, it reflects 50% across c and 44% along c, a contrast of 6 points.", "The absorption of a small sphere of it in water has no strong, clear peak between 0.5 and 5 eV, but rises to 60 μm² per μm³ by 5 eV. The sphere's plasmon needs ε₁ near −3.5 and a small ε₂.", "From 2.31 eV to 2.83 eV, ε₁ is negative for one polarisation and positive for another, and that is the widest of several such stretches. But to count as hyperbolic it has to be larger in size than ε₂ in both, and no such range is 0.05 eV wide. Within that stretch it comes nearest at 2.68 eV, where ε is −2.3 + 12i across c and 2.4 + 11i along c."]}, "run_times": {"this_property": ["r²SCAN single point with independent-particle optics (10 atoms, 300 k-points, 75-point k-mesh for the optics, 173 bands, k·p interpolation between the k-points): 1.8 min on 4 vCPUs (AMD EPYC)."]}}